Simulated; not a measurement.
{"formula": "UFeGa5", "space_group": "P4/mmm", "property": "magnetic ground state among collinear orders", "method": {"name": "r²SCAN", "program": "dft", "known_error": "On compounds of Ce, Yb and the actinides in our tests, it told rightly whether a magnet has a net moment or is an antiferromagnet in 29 of 41, and gave moments to 30 of 43 that have no magnetic order."}, "notes": ["The moments are spins alone, and a site's is that within a sphere whose radius is about 0.4 of its atom's shortest bond.", "The values with spin–orbit coupling rest on a further run, with no atom moved and the spins started along c. All the others leave it out.", "A partly filled 5f shell has several states in r²SCAN, and a calculation can end in one that is up to 0.1 eV per atom above the lowest, with another gap and another ranking of the magnetic orders. In our tests, r²SCAN's volumes for metals with moments on uranium ran from 4% too small to 7% too large.", "The moments on uranium are the spins alone, without the orbital moment, which opposes the spin and is usually as large or larger. The real moments on uranium, and their order, may be quite different, and in many such metals they vanish.", "DFT can miss strong correlation in the 5f bands of uranium, so the real states at the Fermi level may be quite different.", "r²SCAN can give a metal moments that are too large, or that the real one lacks, and can choose the wrong order."], "caution": "Some of these results are doubtful; see the notes after them.", "values": {"magnetic_order": "antiferromagnetic", "kind_of_order_is_decided_in_this_method": false, "net_moment_μB_per_formula_unit": 0.0, "site_moments_μB": {"U": [2.22, -2.22], "Fe": [2.26, -2.26]}, "with_spin_orbit": {"sizes_of_spin_moments_μB": {"U": 2.07, "Fe": 2.26}}, "without_it_on_the_same_k_points": {"sizes_of_spin_moments_μB": {"U": 2.22, "Fe": 2.27}}, "list_of_orders_from_another_structure_or_filling": [{"order": "the ground state's order (spins opposed in none of the Fe–U pairs at 3.38 Å and all of the U–U pairs at 4.26 Å)", "energy_meV_per_magnetic_atom": -197}, {"order": "spins opposed in half of the Fe–U pairs at 3.38 Å and all of the U–U pairs at 4.26 Å", "energy_meV_per_magnetic_atom": -142}, {"order": "spins opposed in none of the Fe–U pairs at 3.38 Å and half of the U–U pairs at 4.26 Å", "energy_meV_per_magnetic_atom": -83}, {"order": "spins opposed in all of the Fe–U pairs at 3.38 Å and half of the U–U pairs at 4.26 Å", "energy_meV_per_magnetic_atom": -69}, {"order": "Fe opposed to U (spins opposed in all of the Fe–U pairs at 3.38 Å and none of the U–U pairs at 4.26 Å) (1.7 μB on Fe)", "energy_meV_per_magnetic_atom": -18.0}, {"order": "parallel spins (1.3 μB on Fe)", "energy_meV_per_magnetic_atom": 0}]}, "structure": {"cell": {"a": 4.249, "c": 6.833}, "sites": [["U", "1a", 0, 0, 0], ["Fe", "1b", 0, 0, 0.5], ["Ga", "1c", 0.5, 0.5, 0], ["Ga", "4i", 0, 0.5, 0.3086]], "relaxed_in": "r²SCAN", "starting_structure": "a calculated one from the Materials Project"}, "measured": ["Measurements find no magnetic order (quoted by Kaneko et al., Physica B Condensed Matter, 2003)."], "ground_state": {"method": "r²SCAN", "program": "dft", "energy_above_hull_meV_per_atom": 0}, "notes_on_the_results": {"notes": ["By their coarse meshes of k-points, the list's energies can be several meV off.", "The runs in the list of orders had another structure, spin state or filling of the orbitals than the ground state, so their energies don't measure the coupling of its spins.", "Spins are parallel out to 3.42 Å, and opposed in all of the Fe–Fe pairs at 4.25 Å and in all of the U–U pairs at 4.25 Å. The spins form alternating (110) layers, 3.0 Å apart.", "This is the lowest state found from 17 collinear starts. The list's distances and energies, per U or Fe atom, are from rougher runs with fewer k-points, on the structure relaxed from parallel spins. With the two compared states relaxed and with the full k-points, this state lies 214 meV per U or Fe atom below parallel spins. The list leaves out further states, from −76 up.", "Its orders lie further apart than couplings of spins could put them, mostly by their fillings of the 5f orbitals, so the order is in doubt."]}}